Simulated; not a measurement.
{"formula": "KPO3", "space_group": "P2_1/c", "property": "orbital make-up of the electronic states", "method": {"name": "r²SCAN, with Löwdin's projections of the states", "program": "our DFT code", "known_error": "In our tests on 61 crystals, our DFT code and VASP agreed within 0.05 eV on a centre and 1 point on a share nine times in ten, but another choice of orbitals often changes a share by 10 to 60% of itself, and typically moves a centre by 0.1 eV, or by 0.3 for an early metal's d and 0.7 for a metal's p."}, "notes": ["Our DFT code projects the states on free atoms' orbitals, made orthogonal by Löwdin's method, and our own script averages over energy, so counts and shares are approximate.", "A shell's centre is the mean energy of the middle 80% of its filled states, over all its element's atoms, and its marks are the means around their 10% and 90% points. Its count includes its share of the bonds, so a formally empty shell has one too.", "What a shell has below the lowest energy that is counted, as in the 2s bands of N, O and F, is left out, so its count can be short.", "Energies are from the valence-band top, and states are counted down to −12 eV, or −17 for K 3p. A shell may have gaps between its marks, so its centre is a mean and needn't be a level. Weight in a distant band can pull a mark far out, and the centre too.", "The shares of the highest filled and the lowest empty state are means over any states that are degenerate with them. Those within 0.3 eV can differ, since a flatter band nearby can outweigh that state.", "The remaining notes are on the crystal's structure and ground state.", "The gap in r²SCAN is typically 20 to 30% too narrow, by our tests."], "caution": "Some of these results are doubtful; see the notes after them.", "values": {"filled_shells": {"K 3p": {"electrons_per_atom": 6.0, "centre_eV": -10.57, "lower_mark_eV": -10.7, "upper_mark_eV": -10.4}, "P 3p": {"electrons_per_atom": 1.2, "centre_eV": -5.12, "lower_mark_eV": -9.7, "upper_mark_eV": -1.5}, "O 2p": {"electrons_per_atom": 5.0, "centre_eV": -2.43, "lower_mark_eV": -6.7, "upper_mark_eV": -0.3}}, "shares_within_0.3_eV_of_the_valence_band_top_percent": {"O 2p": 97, "P 3p": 1, "the rest": 2}, "shares_within_0.3_eV_of_the_conduction_band_bottom_percent": {"O 2p": 3, "the rest": 97}, "shares_of_the_highest_filled_state_percent": {"O 2p": 98, "the rest": 2}, "shares_of_the_lowest_empty_state_percent": {"O 2p": 2, "the rest": 98}}, "structure": {"cell": {"a": 10.27, "b": 4.562, "c": 14.079, "beta": 101.05}, "sites": [["K", "4e", 0.0661, 0.2198, 0.1735], ["K", "4e", 0.3944, 0.7361, 0.6314], ["P", "4e", 0.2157, 0.2006, 0.4448], ["P", "4e", 0.3122, 0.6988, 0.3475], ["O", "4e", 0.0826, 0.2238, 0.3815], ["O", "4e", 0.2002, 0.7173, 0.2631], ["O", "4e", 0.236, 0.2289, 0.0495], ["O", "4e", 0.276, 0.6249, 0.939], ["O", "4e", 0.3238, 0.1236, 0.8954], ["O", "4e", 0.448, 0.7255, 0.8335]], "relaxed_in": "r²SCAN", "starting_structure": "a calculated one from the Materials Project"}, "ground_state": {"method": "r²SCAN", "program": "our DFT code", "energy_above_hull_meV_per_atom": 0, "magnetic_order": "none"}, "notes_on_the_results": {"notes": ["The highest energy at which K 3p holds most of the states is −10.28 eV, with no empty range between that and the next filled states.", "The rest of the states lies in shells that aren't named, such as most elements' outer s, or in no orbital, as between the atoms. At the conduction-band bottom it is so large that the named shells are a poor description. Most metals' empty p shells aren't projected on, so their neighbours' counts and shares take in part of that weight."]}, "run_times": {"this_property": ["Our DFT code, r²SCAN single point with density of states (40 atoms, 54 k-points, 288-point k-mesh for the density of states): 1.8 min on 16 vCPUs (AMD EPYC)."]}}